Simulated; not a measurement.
{"reaction": "VBr4 + NH3 → VBr3(NH2) + HBr", "what": "Exchange of Br in vanadium tetrabromide with NH3, in the gas", "ligands": {"NH2": "amido"}, "about": "Each species is calculated as one uncharged molecule in vacuum, in its lowest form found, whatever its form in a real solid, liquid or vapour. Molecules are chosen to fill series, and some have never been made.", "series": ["Exchange of Br in MBr4 with NH3, in the gas", "Exchange of X in VX4 with NH3, in the gas"], "method": {"program": "The DFT code, in Gaussian basis sets, with all electrons and scalar relativity (X2C).", "structures": "Shapes, conformers and spins were searched with the learned potential OrbMol-v2. The lowest few of each spin were then relaxed in PBE0-D3(BJ), which also gave the harmonic vibrations. That used x2c-TZVPPall on C and H, and the energies' basis on other atoms.", "energies": "Single points on those structures, each with a search for lower electronic states, in x2c-TZVPPall (quadruple zeta from K on) with added diffuse functions, and with no counterpoise correction. Open shells are unrestricted, and so is a singlet where that lowers it. Each species has the spin that is lowest in ωB97M-V, which is the main method. ωB97M(2) is a double hybrid. Its second-order term can fail badly for a partly filled d shell, above all in the first row.", "CCSD(T)": "On restricted Hartree–Fock orbitals, in x2c-TZVPPall, plus MP2's change on going to x2c-QZVPPall with added diffuse functions. Hf to Hg instead have cc-pwCVTZ-PP and cc-pwCVQZ-PP, with core potentials. The valence is correlated, with any shells just under it, and the rest is frozen. It isn't extrapolated to a complete basis.", "thermal_terms": "An ideal gas at 1 bar, of rigid rotors with PBE0-D3(BJ)'s unscaled harmonic vibrations. The entropy of modes under about 100 cm⁻¹ is damped by Grimme's formula. Only one conformer counts, so entropies and free energies of floppy molecules are rough. All the methods share these terms, and the spin–orbit shift.", "charges_and_bond_orders": "Intrinsic charges and spin populations come from the DFT code's own form of intrinsic atomic orbitals, and bond orders are Wiberg–Mayer indices in similar orbitals.", "spin_orbit_coupling": "Only degenerate radicals' first-order lowering is counted, from their PBE0 orbitals, or for a free atom from the DFT code's built-in PBE atom."}, "check_against_measurements": "This reaction counts as unchecked, as the check had too few cases like it. On 30 measured exchange enthalpies (nearly all the mean, per ligand, of replacing all of a centre's halides, methyls or hydrides with HF or water), ωB97M-V is off by a mean of 5 kJ/mol (11%), and passes the marks that were set beforehand.", "check_of_the_search": "Of 139 random reactions that were searched again, with 2.5 times the effort and other random starts, 0 of 263 species and 2 of 32 saddles came out over 4 kJ/mol lower. The largest fall in a barrier was 41 kJ/mol (13%). The reaction enthalpies moved by a mean of 0.1 kJ/mol (0.04%). That leaves out 1 whose repeat hadn't ended.", "doubts": ["Some of these results are doubtful; see the notes after them."], "products_less_reactants": {"enthalpy_at_298_K_kJ_per_mol": {"ωB97M-V": 29.1, "PBE0-D3(BJ)": 38.4, "r²SCAN-D4": 41.7, "ωB97M(2)": 49.2, "CCSD(T)": 30.9}, "agreement": "The 5 values agree on its sign. They span 20 kJ/mol, or 69% of ωB97M-V's.", "its_parts_kJ_per_mol": {"ωB97M-V electronic energy": 40.9, "spin–orbit shift": 0.0, "PBE0-D3(BJ) zero-point energy": -11.8, "heating to 298 K": 0.0}, "PBE0-D3(BJ)_entropy_at_298_K_J_per_mol_K": 15, "ωB97M-V_Gibbs_energy_at_1_bar_kJ_per_mol": {"298 K": 25, "500 K": 20, "700 K": 15}, "D3(BJ)_dispersion's_part_of_PBE0's_value_kJ_per_mol": 1.7}, "barrier": {"path": "One step, in the reactant's spin, in which one molecule of the co-reactant binds to the centre, and passes a hydrogen to the leaving ligand's donor atom. No other mechanism was searched, and one may be faster. Any complex of the two reactants isn't calculated here. Where a Lewis acid meets a base such as NH3 or H2O, the barrier from their complex can be higher by 100 kJ/mol or more.", "search": "It's the lowest found in 16 tries with the learned potential OrbMol-v2, refined in ωB97M-V. It was followed downhill to both sides in ωB97M-V too.", "check_against_measurements": "This kind of step is unchecked, as the check had no such case. A check on 9 measured activation energies (of β-hydride elimination from alkyls of B, Al and Ga, and of the decay of SiH4, Si2H6 and GeH4) missed its marks, as only 5 gave a saddle in PBE0. With ωB97M-V added for such saddles, 9 of the same cases give one, and ωB97M-V is off by a mean of 10 kJ/mol (6.3%), and most on Si2H6, whose saddle lies under its products. Its changes between like molecules are 83% off, and too few are clear for a verdict.", "notes": ["PBE0-D3(BJ) gave no saddle here that could be followed down to both sides, so for this barrier the structures and vibrations of the saddle and the reactants are ωB97M-V's."], "from_the_separate_reactants_to_the_saddle_without_tunnelling": {"enthalpy_at_298_K_kJ_per_mol": {"ωB97M-V": 69.6, "PBE0-D3(BJ)": 55.0, "r²SCAN-D4": 49.8, "ωB97M(2)": 82.3}, "agreement": "The 4 values agree on its sign. They span 32 kJ/mol, or 47% of ωB97M-V's.", "no_value": {"CCSD(T)": "Its runs in the two bases took different reference determinants, or differ too much to be combined."}, "its_parts_kJ_per_mol": {"ωB97M-V electronic energy": 79.9, "spin–orbit shift": 0.0, "ωB97M-V zero-point energy": -6.1, "heating to 298 K": -4.2}, "ωB97M-V_entropy_at_298_K_J_per_mol_K": -137, "ωB97M-V_Gibbs_energy_at_1_bar_kJ_per_mol": {"298 K": 111, "500 K": 140, "700 K": 169}, "D3(BJ)_dispersion's_part_of_PBE0's_value_kJ_per_mol": -10.5}, "saddle_in_ωB97M-V_with_PBE0's_charges_and_orders": {"imaginary_wavenumber_cm⁻¹": 500, "breaking": [{"bond": "N–H", "length_Å": 1.207, "order": 0.51}, {"bond": "V–Br", "length_Å": 3.602, "order": 0.18}], "forming": [{"bond": "Br–H", "length_Å": 1.766, "order": 0.41}, {"bond": "V–N", "length_Å": 1.934, "order": 0.74}], "moving_hydrogen's_intrinsic_charge_e": 0.24, "centre's_intrinsic_charge_e": 1.13, "atoms_Å": "V 0.000 0.000 0.000; Br -0.476 -3.532 -0.523; Br -1.720 -0.320 1.424; Br 0.159 2.195 -0.534; Br 1.956 -0.726 0.858; N -0.354 -0.825 -1.713; H -0.429 -1.976 -1.357; H 0.389 -0.771 -2.404; H -1.236 -0.587 -2.157"}}, "rates": {"method": "Transition-state theory for this one path, with no tunnelling or recrossing, for a free precursor molecule in 100 Pa of the co-reactant. It's capped where the step or its reverse would outrun the collisions of hard spheres 5 Å across. Where the two bind by over about 90 kJ/mol, most of the precursor can be held as their complex, and reacts more slowly than this. It's the forward rate alone, in the high-pressure limit, so a small molecule at a reactor's pressure can be far slower, and a surface far faster. The rates aren't checked against measurements, and an error of 10 kJ/mol changes one 8-fold at 300 °C. The methods share their entropies, whose error can be tenfold too, and isn't in the spread.", "200 °C": {"log10_of_the_rate_per_s": {"ωB97M-V": -5.0, "PBE0-D3(BJ)": -3.4, "r²SCAN-D4": -2.8, "ωB97M(2)": -6.4}, "spread_across_methods_in_powers_of_ten": 3.6, "in_ωB97M-V": {"set_by": "the saddle", "ΔH_kJ_per_mol": 70, "log10_of_the_prefactor_of_exp(−ΔH/RT)_per_s": 2.7}}, "300 °C": {"log10_of_the_rate_per_s": {"ωB97M-V": -3.6, "PBE0-D3(BJ)": -2.3, "r²SCAN-D4": -1.8, "ωB97M(2)": -4.8}, "spread_across_methods_in_powers_of_ten": 3.0, "in_ωB97M-V": {"set_by": "the saddle", "ΔH_kJ_per_mol": 71, "log10_of_the_prefactor_of_exp(−ΔH/RT)_per_s": 2.8}}, "400 °C": {"log10_of_the_rate_per_s": {"ωB97M-V": -2.6, "PBE0-D3(BJ)": -1.5, "r²SCAN-D4": -1.1, "ωB97M(2)": -3.6}, "spread_across_methods_in_powers_of_ten": 2.5, "in_ωB97M-V": {"set_by": "the saddle", "ΔH_kJ_per_mol": 72, "log10_of_the_prefactor_of_exp(−ΔH/RT)_per_s": 3.0}}}, "species": [{"species": "VBr4", "name": "vanadium tetrabromide", "formula": "Br4V", "spin": "doublet", "⟨S²⟩_in_ωB97M-V": 0.769, "starts_relaxed": {"by the learned potential": 16, "by DFT, until clearly higher": 5}, "in_PBE0-D3(BJ)": {"bonds_to_the_centre": [{"ligand": "Br", "count": 4, "distances_Å": {"V–Br": 2.273}, "bond_order": 1.08, "relaxed_force_constant_N_per_m": 228, "ligand's_intrinsic_charge_e": -0.26}], "angles_degrees": {"Br–V–Br": [107, 111]}, "centre's_charge_e": {"intrinsic": 1.04, "Bader": 1.7}, "centre's_intrinsic_spin_population": 1.1, "dipole_moment_D": 0.0, "highest_filled_level_eV": -7.74, "orbital_gap_eV": 3.05, "zero_point_energy_kJ_per_mol": 10.7, "entropy_at_298_K_J_per_mol_K": 400, "strongest_harmonic_infrared_bands_[cm⁻¹,km/mol]": [[378, 195], [409, 64]], "atoms_Å": "V 0.000 0.000 0.000; Br 0.456 -2.056 -0.855; Br -2.217 0.204 0.456; Br 0.641 1.531 -1.552; Br 1.120 0.318 1.952"}}, {"species": "NH3", "name": "ammonia", "formula": "H3N", "smiles": "N", "spin": "singlet"}, {"species": "VBr3(NH2)", "name": "amidotribromovanadium", "formula": "H2Br3NV", "spin": "doublet", "⟨S²⟩_in_ωB97M-V": 0.773, "starts_relaxed": {"by the learned potential": 24, "by DFT, until clearly higher": 5}, "in_PBE0-D3(BJ)": {"bonds_to_the_centre": [{"ligand": "Br", "count": 3, "distances_Å": {"V–Br": 2.3}, "bond_order": 0.96, "relaxed_force_constant_N_per_m": 211, "ligand's_intrinsic_charge_e": -0.34}, {"ligand": "NH2", "count": 1, "distances_Å": {"V–N": 1.788}, "bond_order": 1.27, "relaxed_force_constant_N_per_m": 415, "ligand's_intrinsic_charge_e": -0.15}], "angles_degrees": {"Br–V–Br": [111, 113], "Br–V–N": [107]}, "centre's_charge_e": {"intrinsic": 1.13, "Bader": 1.79}, "centre's_intrinsic_spin_population": 1.14, "dipole_moment_D": 2.92, "highest_filled_level_eV": -7.48, "orbital_gap_eV": 3.56, "zero_point_energy_kJ_per_mol": 73.6, "entropy_at_298_K_J_per_mol_K": 409, "strongest_harmonic_infrared_bands_[cm⁻¹,km/mol]": [[374, 78], [536, 181], [765, 70], [1524, 53], [3540, 104]], "atoms_Å": "V 0.000 0.000 0.000; Br -0.903 -1.354 -1.625; Br 0.285 2.161 -0.715; Br -1.202 -0.049 1.953; N 1.628 -0.633 0.382; H 2.467 -0.365 -0.115; H 1.806 -1.353 1.070"}}, {"species": "HBr", "name": "hydrogen bromide", "formula": "HBr", "smiles": "Br", "spin": "singlet"}], "notes_on_the_results": {"doubts": ["CCSD(T) is unsure for the saddle, whose T1 diagnostic is 0.100.", "The DFT code warned of the saddle in CCSD(T) (failed full ci check), so that method's value is less sure."]}, "run_times": ["search over shapes, conformers and spins, with the learned potential OrbMol-v2, 4 runs (2 to 7 atoms): 10 to 36 s each on 4 vCPUs (AMD EPYC).", "PBE0-D3(BJ) relaxations and vibrations, in the DFT code, 4 runs (2 to 7 atoms): 6 to 4,193 s each on 4 vCPUs (AMD EPYC).", "single points in four functionals, with PBE0's charges and bond orders, in the DFT code, 6 runs (2 to 7 atoms): 7 to 617 s each on 4 vCPUs (AMD EPYC).", "CCSD(T) in a triple-zeta basis, and MP2 in a quadruple-zeta one, in the DFT code, 2 runs (5 to 7 atoms): 1,237 to 4,009 s each on 16 vCPUs (AMD EPYC, Intel Xeon).", "CCSD(T) in a triple-zeta basis, and MP2 in a quadruple-zeta one, in the DFT code, 3 runs (2 to 4 atoms): 3 to 4 s each on 4 vCPUs (AMD EPYC).", "search for the saddle point, with the learned potential OrbMol-v2 (9 atoms): 85 s on 4 vCPUs (AMD EPYC).", "PBE0-D3(BJ) saddle search and vibrations, in the DFT code (9 atoms): 3,916 s on 8 vCPUs (Intel Xeon).", "ωB97M-V saddle search, relaxations and vibrations, in the DFT code (9 atoms): 4,031 s on 16 vCPUs (AMD EPYC).", "single points in four functionals, with PBE0's charges and bond orders, in the DFT code (9 atoms): 546 s on 8 vCPUs (AMD EPYC).", "CCSD(T) in a triple-zeta basis, and MP2 in a quadruple-zeta one, in the DFT code (9 atoms): 302 s on one H200.", "CCSD(T) in a triple-zeta basis, and MP2 in a quadruple-zeta one, in the DFT code, in which at least one calculation stopped for want of memory (5 atoms): 3,325 s on 16 vCPUs (Intel Xeon).", "CCSD(T) in a triple-zeta basis, and MP2 in a quadruple-zeta one, in the DFT code (5 atoms): 1,432 s on 32 vCPUs (AMD EPYC)."]}